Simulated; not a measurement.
{"formula": "Na3GaF6", "space_group": "P2_1/c", "property": "large polarons", "method": {"name": "r²SCAN, by Fröhlich's model and Feynman's solution of it, from the band masses, the Born charges and the vibrations at Γ", "program": "dft", "known_error": "In our tests on six simple semiconductors and halides, the electrons' coupling lay within 20% of the value that follows from measurements in five (listed by Devreese, arXiv:cond-mat/0004497) and was half of it in CuCl (whose measured phonon we took from memory), and holes, edges of d or f bands and compounds of Pb, Bi or Po weren't tested."}, "notes": ["Masses are in electron masses, at the polar phonons' energy from each band edge, and α is the Fröhlich coupling. The model leaves out short-range forces, which can trap a carrier whatever its α.", "Here k is in the reciprocal vectors of the cell that is given.", "The remaining notes are on the crystal's structure and ground state.", "The gap of a halide in r²SCAN is typically 25 to 35% too narrow, by our tests."], "values": {"electron_frohlich_coupling": 5.26, "electron_polaron_binding_meV": 240, "electron_polaron_mass_m_e": 2.6, "hole_frohlich_coupling": 29.1, "hole_polaron_binding_meV": null, "hole_polaron_mass_m_e": null, "mean_longitudinal_polar_phonon_meV": 42}, "structure": {"cell": {"a": 5.418, "b": 5.68, "c": 9.478, "beta": 124.32}, "sites": [["Na", "2a", 0, 0, 0], ["Na", "4e", 0.2255, 0.0613, 0.7449], ["Ga", "2d", 0.5, 0, 0.5], ["F", "4e", 0.1636, 0.1774, 0.4479], ["F", "4e", 0.2608, 0.7232, 0.4281], ["F", "4e", 0.3928, 0.0547, 0.2745]], "relaxed_in": "r²SCAN", "starting_structure": "a calculated one from the Open Quantum Materials Database"}, "ground_state": {"method": "r²SCAN", "program": "dft", "energy_above_hull_meV_per_atom": 0, "magnetic_order": "none"}, "notes_on_the_results": {"notes": ["ε∞ is 1.92 and ε₀ is 7.07, and 1/ε∞ − 1/ε₀, as a mean over directions, is 0.373. The longitudinal polar modes that screen most lie between 19 and 70 meV. One mean stands for them only roughly.", "Electrons, at Γ: the conductivity mass is 0.57, and α uses ⟨√m⟩² = 0.57. Summed over the polar modes, α is 5.26, and with a mean phonon of 42 meV the length √(ħ/2mω) is 12.6 Å. The polaron is bound by 240 meV, and its mass is 2.6.", "Holes, at the zone-boundary point k = (0.5, 0, 0): the conductivity mass is 14, and α uses ⟨√m⟩² = 18, over 2 bands. Summed over the polar modes, α is 29.11, and with a mean phonon of 43 meV the length √(ħ/2mω) is 2.2 Å. The polaron is bound by 3950 meV, and its mass is 460000. With the band's anisotropy, the coupling is taken to add to the polaron's mass as α = 36.02 would in a round band. The bands' mixing, which is left out, would make the polaron heavier. By direction and band, the masses run from about 6.3 to 50 or more, so one mass stands for them only roughly. The polaron's binding and mass count as no value, since so strongly coupled a carrier may well trap itself and hop, which a large polaron's model doesn't describe."]}, "run_times": {"this_property": ["r²SCAN DFPT Γ-point phonons, permittivity and Born charges with their ground state (20 atoms, 36 k-points, further k-points of its own for the field's response): 35 s on 16 vCPUs (AMD EPYC).", "r²SCAN single point with band energies, 2 runs (20 atoms, 36 k-points, bands at 105 k-points): 11 to 13 s each on 16 vCPUs (AMD EPYC).", "Together these used 16 vCPU-minutes."]}}